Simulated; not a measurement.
{"formula": "VPd3Cu2", "space_group": "P4/mmm", "property": "Bader charges", "method": {"name": "r²SCAN, with Bader's analysis of the density", "program": "our DFT code", "known_error": "In our tests on over 100 crystals, our DFT code's and VASP's mean charges of an element differed by 0.01 e in the median, and by about 0.3 e at most, in perchlorates, where our DFT code's match a calculation with all the electrons."}, "notes": ["Sites are numbered by element in the order of the structure's list, and are given only where an element's atoms differ by 0.05 e or more.", "A Bader charge is not an oxidation state: in a salt it's usually smaller, and in an alloy it also counts how the atoms share the space.", "Our own script averages the atoms' charges, and gives any maximum of the density on a bond between two like atoms of a non-metal or metalloid to those atoms.", "Electrons between the atoms, as in an electride, count as an atom's unless the density has a maximum there.", "The remaining notes are on the crystal's structure and ground state.", "r²SCAN can give a metal moments that are too large, or that the real one lacks, and can choose the wrong order."], "caution": "The crystal's structure or ground state is in some doubt; see the notes after the results.", "structure": {"cell": {"a": 2.791, "c": 10.522}, "sites": [["V", "1a", 0, 0, 0], ["Pd", "1d", 0.5, 0.5, 0.5], ["Pd", "2h", 0.5, 0.5, 0.1731], ["Cu", "2g", 0, 0, 0.3399]], "relaxed_in": "r²SCAN", "starting_structure": "a calculated one from the Alexandria database"}, "values": {"mean_charges_e": {"V": 1.07, "Pd": -0.5, "Cu": 0.22}, "charges_of_unlike_sites_e": {"Pd1": -0.27, "Pd2": -0.62}, "mean_basin_volumes_Å3": {"V": 10.5, "Pd": 16.4, "Cu": 11.2}}, "ground_state": {"method": "r²SCAN", "program": "our DFT code", "energy_above_hull_meV_per_atom": 30, "magnetic_order": "antiferromagnetic"}, "notes_on_the_results": {"notes": ["The remaining notes are on the crystal's structure and ground state.", "In its magnetic order, a distortion strains the crystal by up to 0.5%, which is averaged out in the structure that is given."]}, "run_times": {"this_property": ["Our DFT code, r²SCAN single point with Bader charges (12 atoms, 546 k-points, spin-polarised): 68 s on 16 vCPUs (AMD EPYC)."]}}